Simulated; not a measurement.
{"formula": "HgMnS2", "space_group": "R-3m", "property": "refractive index and optical absorption", "method": {"name": "r²SCAN by independent particles, moved to HSE06's gap, without excitons, local fields, phonons or spin–orbit coupling", "program": "dft", "known_error": "We have no test on magnets, and in our tests on 54 other crystals with direct gaps over 1.2 eV, it missed the refractive index measured below the gap by 3% on average."}, "notes": ["HSE06 can hold up moments and open a false gap in a compound that is really a metal, as many with one d electron or a mixed valence are.", "The onsets share the error of HSE06's gap. In our tests on 44 magnetic insulators of 3d metals, HSE06 missed the measured gap, mostly an edge of absorption, by 0.7 eV on average, and was usually too wide.", "The remaining notes are on the crystal's structure and ground state.", "r²SCAN can choose the wrong magnetic order, or give one to a crystal that really has none."], "caution": "Some of these results are doubtful; see the notes after them.", "values": {"refractive_index_at_long_wavelengths": 4.25, "electronic_permittivity": 18.1, "refractive_index_at_589_nm": 4.03, "refractive_index_at_589_nm_by_polarisation": {"across c": 4.34, "along c": 3.34}, "birefringence_at_long_wavelengths": 0.081, "birefringence_at_589_nm": 0.993, "abbe_number": null, "onset_of_direct_absorption_at_1_per_μm_eV": 0.78, "onset_above_band_gap_eV": 0.63, "onset_of_direct_absorption_at_10_per_μm_eV": 1.1, "direct_absorption_at_589_nm_per_μm": 58, "efficiency_of_an_ideal_solar_cell_0.5_μm_thick_by_direct_absorption_percent": 0.4}, "structure": {"cell": {"a": 3.362, "c": 27.114}, "sites": [["Hg", "3a", 0, 0, 0], ["Mn", "3b", 0, 0, 0.5], ["S", "6c", 0, 0, 0.1181]], "relaxed_in": "r²SCAN", "starting_structure": "a calculated one from the Alexandria database"}, "ground_state": {"method": "r²SCAN", "program": "dft", "energy_above_hull_meV_per_atom": 102, "magnetic_order": "antiferromagnetic"}, "notes_on_the_results": {"notes": ["Every transition is moved up by 0.48 eV, which makes the least direct gap 0.76 eV, as in HSE06. The band gap in HSE06 is 0.15 eV, and without phonons nothing is absorbed between the two.", "The transition across r²SCAN's least direct gap is weak: its Kane energy 2|p|²/m is 0.38 eV, as a mean over polarisations (0.05 across c and 1.0 along c). The first transition at that point whose mean Kane energy is 1 eV or more lies 0.70 eV higher.", "Some polarisation reaches 1 per μm at 0.76 eV, and at 1.01 eV all of them do, a spread of 0.24 eV. By axis, it is first reached at 1.01 eV across c and 0.76 eV along c.", "Up to 8 eV, the mean ε₂, smoothed by 0.1 eV, has a peak of 22 at 2.0 eV.", "Light of 589 nm lies above the direct gap, so the index there is the real part of a complex one, which we haven't tested and which can change fast with the wavelength. The mean index doesn't rise from 656 nm to 486, where it is 4.79 and 3.25, so it has no Abbe number.", "Sunlight (AM1.5G) offers 69.0 mA/cm² above the band gap of 0.15 eV, of which a film 500 nm thick on a mirror, with no reflection at its front, absorbs 54.7 by direct transitions. With only the radiative loss of a perfect absorber with that gap, a film's efficiency would be 0.4%. That is as uncertain as the absorption near the edge.", "The shift exceeds the gap that it corrects, so the strength of the absorption near the edge is uncertain. Where that absorption is strong, the index is uncertain too, even at long wavelengths. In a magnet one shift for all transitions is crude, and those within an ion's own shell, which colour many such crystals, are missing. If p, d or f levels of Hg form a band edge, spin–orbit coupling mixes them, which can brighten a weak or forbidden transition, though not one that parity forbids, and can shrink the spread between polarisations.", "The remaining notes are on the crystal's structure and ground state.", "Another structure of this formula, one from the Materials Project in space group R3m, lies 66 meV per atom below the crystal.", "Calculated moments can open a gap as narrow as this crystal's in one that is really a metal, as r²SCAN's do in TaSe₂, though a real gap may also be wider."]}, "run_times": {"this_property": ["HSE06 single point with band energies, 5 runs (8 atoms, 49 k-points, spin-polarised): from 24 s (bands at 9 k-points) to 40 s (bands at 7 k-points) on 16 vCPUs (Intel Xeon), summing to 2.7 min.", "PBEsol+U single point, 6 runs (8 atoms, 25 k-points, spin-polarised): 6 to 11 s each on 4 vCPUs (Intel Xeon), summing to 52 s.", "PBEsol+U search for the lowest filling of the orbitals (8 atoms, 25 k-points, spin-polarised, light settings): 7 s on 4 vCPUs (Intel Xeon).", "r²SCAN single point with independent-particle optics (8 atoms, 1,323 k-points, 91 bands, k·p interpolation between the k-points, spin-polarised): 1.7 min on 16 vCPUs (Intel Xeon).", "r²SCAN single point with independent-particle optics (8 atoms, 1,323 k-points, 1 k-point for the optics, 21 empty bands, spin-polarised): 60 s on 16 vCPUs (Intel Xeon).", "Together these used 90 vCPU-minutes."]}}